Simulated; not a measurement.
{"formula": "CuAlTeS", "space_group": "Cc", "property": "point defect", "of": {"defect": "interstitial H"}, "method": {"name": "r²SCAN supercell at one k-point, searched from several starting structures in PBEsol, corrected for its size, and set against HSE06's band edges", "program": "VASP 6.6.1, with our DFT code for the band edges and the permittivity, and pydefect 0.10.1 for the correction", "known_error": "Hydrogen's levels were 0.07 eV from measured ones on average in eight semiconductors; formation energies were 0.5 eV off for Schottky and Frenkel pairs, nearly all in halides, and a like calculation of neutral oxygen vacancies was 0.8 eV off."}, "notes": ["Charges from +1 to −1 were calculated, in a supercell of 48 atoms whose images lie 10.5 Å apart. There, at one mean-value k-point, away from Γ, VASP relaxed twelve defect structures with PBEsol, and then, with r²SCAN, the best at each charge that the defect held. A relaxation stops, often at its first step in the second functional, once it is predicted to gain under 4 meV more in the first or 8 meV in the second, and that gain is counted. One that runs out of steps may have up to 50 meV left. The size correction (after Kumagai and Oba) uses a static permittivity of 9.3 to 9.8 by axis.", "H₂ is taken as no richer than at 1000 K and 1 bar, and all else is at 0 K. Steam and hydrogen's other gaseous compounds are counted only as solids at 0 K, so in a crystal that hydrogen reduces easily the true formation energy is higher.", "The remaining notes are on the crystal's structure and ground state.", "r²SCAN puts Cu's and Ag's filled d levels too high, so such a compound's gap is typically 0.6 to 1.1 eV too narrow, and can close."], "caution": "Some of these results are doubtful; see the notes after them.", "structure": {"cell": {"a": 8.003, "b": 8.001, "c": 6.83, "beta": 124.73}, "sites": [["Cu", "4a", 0, 0.1511, 0], ["Al", "4a", 0.0449, 0.3941, 0.4986], ["Te", "4a", 0.148, 0.121, 0.7497], ["S", "4a", 0.15, 0.3788, 0.249]], "relaxed_in": "r²SCAN", "starting_structure": "a calculated one from the Open Quantum Materials Database"}, "values": {"host_band_gap_eV": 2.48, "stable_charges": [1, 0, -1], "transition_levels": [{"charges": "+1/0", "above_valence_band_eV": 0.78, "below_conduction_band_eV": 1.7}, {"charges": "0/-1", "above_valence_band_eV": 0.94, "below_conduction_band_eV": 1.54}], "formation_energy_with_fermi_level_at_valence_band_top_eV": {"+1": 1.07, "0": 1.85, "-1": 2.79}, "formation_energy_with_fermi_level_in_mid_gap_eV": 1.55, "growth_for_these_energies": {"favours_the_defect": "most", "chemical_potentials_from_elements_at_0_K_eV": {"H": -0.71}, "in_equilibrium_with": ["H₂ gas at 1000 K and 1 bar"]}, "unpaired_electrons": {"+1": 0, "0": 1, "-1": 0}, "capture_of_a_carrier": {"charge_before": 0, "captures": "electron", "zero_phonon_line_eV": 1.54, "relaxation_energy_eV": 0.35, "mean_phonon_energy_meV": 88, "huang_rhys_factor": null, "classical_barrier_to_nonradiative_capture_eV": 1.0, "emission_peak_if_radiative_eV": 1.19, "emission_width_at_300_K_eV": 0.43}}, "ground_state": {"method": "r²SCAN", "program": "our DFT code", "energy_above_hull_meV_per_atom": 45, "magnetic_order": "none"}, "notes_on_the_results": {"notes": ["Aligned by the mean electrostatic potential, HSE06's valence-band top lies 0.63 eV below r²SCAN's, and its conduction-band bottom 0.02 eV above r²SCAN's, whose gap is 1.83 eV with the supercell's settings. These values leave out spin–orbit coupling, which narrows the ground state's gap by 0.02 eV. Unless it is said below, a deep level stays put while those edges move, so its depth changes by that edge's shift.", "At a charge of +1, it has 1 S at 1.40 Å, and one Cu atom has moved 0.9 Å away from it. At a charge of 0, with one unpaired electron and 36% of the atoms' spin on one Cu, it has 1 Cu at 1.64 Å and 1 Al at 1.77 Å. At a charge of −1, it has 2 Al at 1.68 to 1.83 Å.", "At a charge of 0 the defect can capture an electron from the conduction-band bottom, which frees 1.54 eV. The atoms then move, by 6.3 amu^½ Å in mass-weighted distance, and give 0.35 eV to phonons, so the emission peaks at 1.19 eV. Of that relaxation, 0.07 eV is the correction for the cell's size, mostly for the ions' polarisation beyond it. The motion and its forces are only those within the cell. By the forces that set off that motion, the phonons' mean energy is 88 meV, and so the Huang–Rhys factor is 4.0. That makes the band 0.42 eV wide at half its height in the cold, and 0.43 eV at 300 K. The two states' parabolas cross 1.0 eV up, which is the classical barrier to capture without light. Any error in HSE06's gap passes into these energies. Stiff modes rule the phonons' mean energy, and far softer ones the atoms' motion, so that Huang–Rhys factor can't be trusted. In our tests in GaN, this method's emission peaks were 0.15 to 0.9 eV too low.", "The charge 0 is stable by only 0.08 eV, which is within this method's error, so it may not be stable at all. Only its likeliest places were calculated, so a lower one may have been missed. Only the nearest neighbours are listed, so longer bonds may be left out. HSE06 often makes so wide a gap too narrow, by a few tenths of an eV or, in the widest, by over 2 eV, so levels may lie further from one edge or both than is given, and one just inside the true gap may be missed. The edges' error also passes into the formation energies of charged states, and of those with a shallow or localised carrier."]}, "run_times": {"this_property": ["Our DFT code, r²SCAN single point (8 atoms, 60 k-points): 6 s on 4 vCPUs (AMD EPYC 9R45).", "Our DFT code, HSE06 single point with band energies (8 atoms, 60 k-points, bands at 2 k-points): 96 s on 16 vCPUs (Intel Xeon).", "Our DFT code, r²SCAN single point with band energies (8 atoms, 5×5×5 k-mesh, bands at 4 k-points): 8 s on 4 vCPUs (AMD EPYC 9R45).", "Our DFT code, r²SCAN DFPT Γ-point phonons, permittivity and Born charges with their ground state (8 atoms, 80 k-points, 288-point k-mesh for the density and further k-points of its own for the field's response): 86 s on 16 vCPUs (AMD EPYC).", "pydefect, finite-size charge corrections, 21 runs: 2 to 3 s each on 4 vCPUs (AMD EPYC), summing to 47 s.", "Its runs, timed or not, include those on the perfect crystal, and any on an element, but not those behind its hull of competing phases."]}}